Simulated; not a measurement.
{"formula": "Pd6AuGe", "space_group": "P4/mmm", "property": "Mössbauer parameters", "of": {"nucleus": "197Au"}, "method": {"name": "r²SCAN", "program": "dft", "known_error": "Those of linear gold(I) were 11 to 38% too small, and those of square-planar gold(III) up to 1.9 mm/s off, most of all where the measured one is near zero."}, "notes": ["Spin–orbit coupling is left out, which can move the gradients at and beside Au. In our tests it moved some heavy elements' by next to nothing, and Bi's in Bi₂Se₃ by over half."], "structure": {"cell": {"a": 4.035, "c": 7.443}, "sites": [["Pd", "1a", 0, 0, 0], ["Pd", "1b", 0, 0, 0.5], ["Pd", "4i", 0, 0.5, 0.2631], ["Au", "1c", 0.5, 0.5, 0], ["Ge", "1d", 0.5, 0.5, 0.5]], "relaxed_in": "r²SCAN", "starting_structure": "a calculated one from the Alexandria database"}, "values": {"sites": {"Au": {"isomer_shift_mm_per_s": null, "quadrupole_splitting_mm_per_s": 0.49, "Vzz_1e21_V_per_m2": 4.6, "asymmetry": 0, "Vzz_axis": "along c"}}}, "ground_state": {"method": "r²SCAN", "program": "dft", "energy_above_hull_meV_per_atom": 60, "magnetic_order": "none"}, "notes_on_the_results": {"notes": ["The parameters are for atoms at rest. Velocities are for the γ ray of 77.3 keV. The splitting has the sign of eQVzz, for the ground level's tabulated quadrupole moment Q of +547 mb (Stone, IAEA, INDC(NDS)-0833, 2021).", "At Au the isomer shift comes out as +1.23 mm/s.", "By Löwdin's projections in the DFT code, Au's d orbitals hold 9.69 electrons, and dxy + dx²−y² − (dxz + dyz)/2 − dz² is 0.00, with z along the axis of Vzz. These counts move charge from anions to cations, so they compare only between sites with like neighbours, and to about 0.03 electron. A positive imbalance makes Vzz more positive, but uneven p orbitals, which aren't counted, often outweigh it.", "The isomer shift is against a source in Pt, from the density at the nucleus by a straight line that is fitted to the measured shifts of 12 sites. It misses those by nearly a fifth of their range, so the shift isn't given as a value."]}, "run_times": {"this_property": ["r²SCAN single point with electric field gradients (8 atoms, 3,200 k-points): 2.0 min on 4 vCPUs (Intel Xeon).", "r²SCAN single point with electric field gradients on a coarser k-mesh as a check (8 atoms, 1,452 k-points): 55 s on 4 vCPUs (Intel Xeon).", "r²SCAN single point (8 atoms, 720 k-points): 27 s on 4 vCPUs (AMD EPYC).", "Together these used 14 vCPU-minutes."]}}